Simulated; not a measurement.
{"formula": "AuGeAs", "space_group": "C2", "property": "point defect", "of": {"defect": "N on As's site"}, "method": {"name": "HSE06 supercell at one k-point, with the atoms held where r²SCAN left them after a search in PBEsol, and corrected for its size", "program": "VASP 6.6.1, with our DFT code for the band gap and the permittivities, and pydefect 0.10.1 for the correction"}, "notes": ["Charges from +2 to −2 were calculated, in a supercell of 48 atoms whose images lie 9.8 Å apart. There, at one mean-value k-point, away from Γ, VASP relaxed 16 defect structures with PBEsol, and then, with r²SCAN, the best at each charge that the defect held. A relaxation stops, often at its first step in the second functional, once it is predicted to gain under 4 meV more in the first or 8 meV in the second, and that gain is counted. One that runs out of steps may have up to 50 meV left. The size correction (after Kumagai and Oba) uses a static permittivity of 16 to 35 by axis.", "VASP then ran HSE06 on one of the defect's structures and on the perfect cell, with the atoms held. Those are the states that were stable in r²SCAN or might become so, and the hybrid hasn't tested any other charge. The valence-band top is the perfect cell's highest level, moved by r²SCAN's step from its k-point to the true top, and the gap of 0.5 eV is HSE06's by our DFT code. These values leave out spin–orbit coupling, which hardly changes the ground state's gap.", "An electron that might trap itself beside it wasn't sought. Only the nearest neighbours are listed, so longer bonds may be left out."], "caution": "The crystal's structure or ground state is in some doubt; see the notes after the results.", "values": {"host_band_gap_eV": 0.45, "stable_charges": [0], "transition_levels": []}, "structure": {"cell": {"a": 7.51, "b": 6.267, "c": 6.338, "beta": 118.85}, "sites": [["Au", "4c", 0.2486, 0, 0.2468], ["Ge", "4c", 0.1858, 0.3693, 0.0791], ["As", "4c", 0.1853, 0.1255, 0.5851]], "relaxed_in": "r²SCAN", "starting_structure": "a calculated one from the Materials Project"}, "ground_state": {"method": "r²SCAN", "program": "our DFT code", "energy_above_hull_meV_per_atom": 36, "magnetic_order": "none"}, "notes_on_the_results": {"notes": ["The defect is neutral at every Fermi level, with no level found in the gap. No positive state was found to be stable in the gap. No negative state was found to be stable in the gap.", "Counting from the valence-band top, the study from r²SCAN's energies, in the same gap, has no level in the gap.", "At a charge of 0, it has 1 As at 1.94 Å, 1 Ge at 2.00 Å and 2 Au at 2.44 Å, where As had 1 As at 2.45 Å, 1 Ge at 2.46 Å and 2 Au at 2.53 Å.", "The remaining notes are on the crystal's structure and ground state.", "The crystal lies 36 meV per atom above another structure of this formula, one from our own calculations in space group Cc.", "In r²SCAN, a gap as narrow as this crystal's is often half the real one, or less."], "on_the_method": {"known_error": "This sort of defect wasn't checked systematically, but donors' levels deeper than 0.1 eV were 0.3 eV from measured ones on average, and anion vacancies' 0.5 eV."}}, "run_times": {"this_property": ["Our DFT code, r²SCAN single point (6 atoms, 75 k-points): 8 s on 4 vCPUs (AMD EPYC).", "Our DFT code, HSE06 single point with band energies, 4 runs (6 atoms, 147 k-points): from 3.0 min (bands at 9 k-points) to 5.5 min (bands at 17 k-points) on 16 vCPUs (AMD EPYC), summing to 18 min.", "Our DFT code, r²SCAN single point with band energies (6 atoms, 144 k-points, bands at 4 k-points): 12 s on 4 vCPUs (AMD EPYC).", "Our DFT code, r²SCAN DFPT Γ-point phonons, permittivity and Born charges with their ground state (6 atoms, 300 k-points, 1,690-point k-mesh for the density and further k-points of its own for the field's response): 3.8 min on 16 vCPUs (AMD EPYC).", "pydefect, finite-size charge corrections, 14 runs: 2 to 4 s each on 4 vCPUs, summing to 39 s.", "Its runs, timed or not, include those on the perfect crystal, and the semilocal search for the defect's structures."]}}